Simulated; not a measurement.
{"subject": "Diffusion of one Al adatom on Al(111) with Pb in a quarter of its top layer", "series": ["Adatoms on Al(111) with Pb in a quarter of its top layer, in which the adatom changes", "Al adatoms on Al(111), with a solute in a quarter of its top layer, in which the solute changes"], "substrate": "The cell has Al₆₀Pb₄ and one adatom, in 11.28 × 11.28 Å at 60°, and is 22.4 Å high. It was cut from the fcc crystal (a = 3.990 Å in r²SCAN+rVV10), with close-packed rows along x, and its lowest 32 atoms are held. The added element's arrangement is a chosen model, p(2×2), and wasn't compared with others, such as mixed, clustered or misfitted ones. The clean slab was relaxed in each semilocal method, also from one random shake, which found nothing lower by over 0.02 eV. No other reconstruction was tried, whatever the real face does.", "method": {"r²SCAN+rVV10": "Plane-wave PAW in the DFT code, with a cutoff of 450 eV (the middle of a smooth one), 3 × 3 k-points centred on Γ, Gaussian smearing of 0.15 eV extrapolated to zero, and a dipole correction. Sites and saddles were run without spin, unless a test of each found a lower magnetic state. Each site and saddle is converged to 0.03 eV/Å on DFT's own forces, and each saddle's DFT curvature along its path is negative or nearly zero, unless a doubt says otherwise. Forces had an SCF tolerance of 1e-6 eV an atom, which is looser than the default. Each energy had the default, and the program's search for lower electronic states.", "PBEsol": "Converged in the same way at its own lattice constant (+0.6%), with a cutoff of 420 eV. r²SCAN+rVV10's points didn't give its barriers, so it had a search of its own, from those paths.", "RPBE": "Converged in the same way at its own lattice constant (+1.9%), with a cutoff of 420 eV. It had a search of its own, from r²SCAN+rVV10's paths. Its search took in a site that another search had found, and that proved lower in this method.", "search": "The learned potential PET-MAD-S v1.6.0 and then PET-OMAD-S v1.0.0, corrected to this case's 50 r²SCAN+rVV10 points, proposed the structures. From 8 unlike places it found 2 sites and traced 1 path between sites, and 5 exchanges with one surface atom, of which DFT followed the lowest if it came within about 0.6 eV of the hops. Every energy here is DFT's, but which sites a saddle joins, and the stability of each point in other directions, rest on that corrected potential.", "left_out": "The energies have no zero-point or thermal part, and no spin–orbit coupling. The cell is neutral, and the surface has no defects but those named."}, "known_errors": ["No measurement on a strained, capped, alloyed or partly covered metal was compared. Against 87 measured barriers on flat faces, mostly of metals, r²SCAN+rVV10's median error is 26% (0.08 eV), more often too high than too low, which misses our mark of 20%. Between cases that share an adatom or a substrate and differ by over 0.1 eV, it has the right order in 169 of 186 pairs, with a mean error of 47% of the mean difference. The measurements have errors too, and those of different laboratories sometimes differ severalfold. On the 67 that all three have, the median errors are 25% in r²SCAN+rVV10, 26% in PBEsol and 19% in RPBE.", "Against 26 measured adsorption energies of metal atoms, nearly all on metals, r²SCAN+rVV10's median error is 26% (0.53 eV; always guessing the measured median gives 15%), and it binds too strongly in 21. That misses our mark of 10%.", "A harder search from other starts, begun on another potential, was made for 24 random cases of this sort. It changed none of 31 barriers by over 0.03 eV, and 2 more had a value in only one of the searches. Rearranged structures are only met by chance, and it met one over 0.1 eV below the usual search's lowest in 1 of those cases. In one its lowest site was 1.6 eV (20%) higher.", "In 15 random cases on flat metals, two more layers with a finer k-mesh and more vacuum changed barriers by a mean of 0.01 eV (2% of their mean size) and at most 0.03 eV, and adsorption energies by a mean of 0.04 eV (1% or less of their mean size) and at most 0.14 eV. In 1 case the larger cell gave no barrier. In one more the two cells' lowest sites were unlike structures, 2.8 eV apart.", "In 11 random cases on flat metals, a wider cell changed barriers by a mean of 0.01 eV (3% of their mean size) and at most 0.07 eV, and adsorption energies by a mean of 0.04 eV (1% of their mean size) and at most 0.11 eV. In one more the two cells' lowest sites were unlike structures, 1.1 eV apart."], "meanings": "An adsorption energy is from the clean slab and the free atom, and is negative where the atom binds. A barrier for hopping is the highest saddle on the lowest route that was found from the adatom's lowest site to a copy of it, less that site's energy. A structure counts as rearranged, and not as a site, if an atom of the slab has left its place, or if the adatom lies over 2 Å below where it would touch the slab from above (by covalent radii). In an exchange the adatom takes a surface atom's place, and that atom becomes the adatom. Its barrier also counts from the lowest site.", "doubts": ["Some of these results are doubtful; see the notes after them."], "energies_eV": {"barrier for hopping, in the easiest direction": {"PBEsol": 0.606}, "barrier for exchange with a surface atom": {"r²SCAN+rVV10": 0.556, "PBEsol": 0.575, "RPBE": 0.522}, "adsorption energy": {"r²SCAN+rVV10": -2.961, "PBEsol": -3.084, "RPBE": -2.525}, "adsorption energy in the rearranged structure": {"r²SCAN+rVV10": -3.52}}, "not_found": ["r²SCAN+rVV10 has no barrier for hopping in the easiest direction, as it didn't converge on a saddle at the top of the path.", "RPBE has no barrier for hopping in the easiest direction, as it didn't converge on a saddle at the top of the path."], "agreement_between_methods": ["The adsorption energy spans 0.559 eV among these 3 methods, or 20% of their mean size.", "They agree on the sign of each energy that more than one of them gives."], "rates_per_second": {"about": "At 25, 100, 250 and 400 °C, for crossing one copy of that saddle from the site that its barrier counts from, by transition-state theory with no tunnelling or recrossing. The prefactors haven't been checked against measurements, and an error of 0.1 eV in a barrier changes a rate 49-fold at 25 °C and 5.6-fold at 400 °C.", "hopping, in the easiest direction": {"prefactor": "6.2e12, 7.8e12, 1.1e13, 1.4e13 (assumed to be kT/h, so these rates may be tenfold off or more)", "PBEsol": "3.5e2, 5.1e4, 1.6e7, 4.1e8"}, "exchange with a surface atom": {"prefactor": "6.2e12, 7.8e12, 1.1e13, 1.4e13 (assumed to be kT/h, so these rates may be tenfold off or more)", "r²SCAN+rVV10": "2.5e3, 2.4e5, 4.8e7, 9.6e8", "PBEsol": "1.2e3, 1.3e5, 3.1e7, 7.0e8", "RPBE": "9.3e3, 6.9e5, 1.0e8, 1.7e9", "fastest_over_slowest": "7.9, 5.2, 3.2, 2.5"}}, "routes_in_r²SCAN+rVV10": {"barrier for exchange with a surface atom": "On the corrected potential the Pb atom that is pushed out ends 6.5 Å from where the adatom was."}, "sites_and_saddles_in_r²SCAN+rVV10": {"lowest site": {"place": "an fcc hollow (above no atom of the second layer)", "nearest_neighbours_A": "3 Al at 2.73, 2 Pb at 3.14, 1 Pb at 3.15", "height_over_the_clean_slab's_outermost_atom_A": 0.77, "most_displaced_atom_of_the_slab": "Pb, by 0.22 Å", "adatom's_Bader_charge_e": 0.09, "adatom's_Hirshfeld_moment_muB": 0.0, "change_in_the_work_function_eV": 0.08, "atoms_around_the_adatom_A": "Al 0.00 0.00 0.00; Al 1.46 -0.84 -2.16; Al 0.00 1.68 -2.16; Al -1.46 -0.84 -2.16; Pb -2.66 1.54 -0.66; Pb 0.00 -3.07 -0.66; Pb 2.66 1.54 -0.66"}, "saddle of the exchange": {"energy_over_the_lowest_site_eV": 0.556, "nearest_neighbours_A": "1 Al at 2.57, 1 Al at 2.72, 1 Pb at 2.82", "height_over_the_clean_slab's_outermost_atom_A": 0.7, "most_displaced_atom_of_the_slab": "Pb, by 0.97 Å, with its neighbours 2 Al at 2.82, 1 Al at 2.96, 1 Al at 3.08 Å", "adatom's_Bader_charge_e": 0.2, "adatom's_Hirshfeld_moment_muB": 0.0, "change_in_the_work_function_eV": 0.11, "adatom's_rough_share_of_the_motion_along_the_path": 0.46, "atoms_around_the_adatom_A": "Al 0.00 0.00 0.00; Al -1.12 0.76 -2.18; Al 1.79 0.54 -1.98; Pb 0.77 -2.69 -0.32; Al -2.10 -1.80 -1.91; Al 0.46 3.07 -2.04; Pb -2.32 2.97 -0.62"}, "end of the exchange": {"nearest_neighbours_A": "2 Al at 2.77, 1 Al at 2.80, 3 Al at 2.82, 3 Al at 2.83", "height_over_the_clean_slab's_outermost_atom_A": -1.34, "most_displaced_atom_of_the_slab": "Pb, by 3.44 Å, with its neighbours 2 Al at 2.89, 1 Al at 2.90, 2 Pb at 3.49 Å", "adatom's_Hirshfeld_moment_muB": 0.0, "change_in_the_work_function_eV": 0.06, "atoms_around_the_adatom_A": "Al 0.00 0.00 0.00; Al 1.40 2.39 0.01; Al -1.40 2.39 0.01; Al 0.00 1.60 -2.29; Al 1.40 -0.83 -2.30; Al -1.40 -0.83 -2.30; Al -2.82 -0.03 0.01; Al 2.83 -0.03 0.01; Al -1.46 -2.42 0.01; Al 1.46 -2.42 0.01; Al 2.82 1.61 -2.27; Al -2.82 1.61 -2.27; Al 0.00 -3.28 -2.24; Pb 0.00 -3.32 2.34"}, "other site 1": {"energy_over_the_lowest_site_eV": 0.008, "place": "an hcp hollow (above an atom of the second layer)", "nearest_neighbours_A": "3 Al at 2.71, 1 Pb at 3.25, 2 Pb at 3.26", "height_over_the_clean_slab's_outermost_atom_A": 0.71, "most_displaced_atom_of_the_slab": "Pb, by 0.10 Å", "adatom's_Bader_charge_e": 0.06, "adatom's_Hirshfeld_moment_muB": 0.0, "change_in_the_work_function_eV": 0.06, "atoms_around_the_adatom_A": "Al 0.00 0.00 0.00; Al -1.47 0.85 -2.11; Al 0.00 -1.70 -2.11; Al 1.48 0.85 -2.11; Pb -2.76 -1.59 -0.63; Pb 0.00 3.20 -0.63; Pb 2.77 -1.60 -0.63"}, "rearranged structure": {"energy_over_the_lowest_site_eV": -0.559, "nearest_neighbours_A": "1 Al at 2.69, 1 Al at 2.74, 1 Al at 2.76, 2 Al at 2.78, 1 Pb at 2.79, 1 Al at 2.84, 1 Al at 2.88, 1 Al at 2.90", "height_over_the_clean_slab's_outermost_atom_A": -1.35, "most_displaced_atom_of_the_slab": "Pb, by 1.70 Å, with its neighbours 1 Al at 2.79, 1 Al at 2.80, 1 Al at 3.08, 1 Al at 3.23 Å", "adatom's_Bader_charge_e": 0.13, "adatom's_Hirshfeld_moment_muB": 0.0, "change_in_the_work_function_eV": 0.08, "atoms_around_the_adatom_A": "Al 0.00 0.00 0.00; Al -2.69 0.00 -0.01; Al -1.21 -0.84 -2.31; Al -1.24 2.47 0.00; Al -1.25 -2.49 -0.01; Al 0.22 1.62 -2.26; Pb 1.68 -0.13 2.22; Al 1.62 2.33 0.13; Al 1.63 -2.37 0.10; Al 1.63 -0.82 -2.26; Al 3.29 0.00 -0.07; Al -2.62 1.63 -2.28; Al 0.23 -3.26 -2.25; Al 3.04 1.63 -2.24"}}, "in_the_other_searches": {"PBEsol": {"lowest site": {"place": "an hcp hollow (above an atom of the second layer)", "nearest_neighbours_A": "3 Al at 2.70, 2 Pb at 3.31, 1 Pb at 3.36", "size_of_the_adatom's_moment_muB": 0.0}, "saddle of the easiest hop": {"place": "the site atop an atom", "nearest_neighbours_A": "1 Al at 2.61, 2 Pb at 3.02", "size_of_the_adatom's_moment_muB": 0.0}}, "RPBE": {"lowest site": {"place": "an hcp hollow (above an atom of the second layer)", "nearest_neighbours_A": "3 Al at 2.73, 1 Pb at 3.34, 1 Pb at 3.35, 1 Pb at 3.36", "size_of_the_adatom's_moment_muB": 0.0}}}, "clean_surface": {"work_function_eV": {"r²SCAN+rVV10": 3.82, "PBEsol": 3.85, "RPBE": 3.54}}, "free_atom": {"moment_muB": {"r²SCAN+rVV10": 1.0, "PBEsol": 1.0, "RPBE": 1.0}}, "notes_on_the_results": {"doubts": ["The search met a structure in which the atom has gone beneath the surface, or displaced or reacted with its atoms, and which is 0.56 eV lower in r²SCAN+rVV10, 0.48 eV lower in PBEsol and 0.43 eV lower in RPBE. So any barriers are those of a metastable adatom, and the barrier to that structure, which wasn't calculated, may be lower."]}, "run_times": ["r²SCAN+rVV10 relaxation of a bulk metal in the DFT code (1 atoms): 7 s on 8 vCPUs (AMD EPYC).", "r²SCAN+rVV10 relaxation of a clean slab (64 atoms): 127 s on 16 vCPUs (AMD EPYC).", "search for sites and paths on the learned potential PET-MAD-S v1.6.0 (65 atoms): 370 s on 8 vCPUs (AMD EPYC).", "r²SCAN+rVV10 single points that steer the search in the DFT code, 6 runs (65 atoms): 11 to 13 s each on one H100.", "search for sites and paths on the learned potential PET-OMAD-S v1.0.0, corrected to the DFT points so far, 13 runs (65 atoms): 187 to 431 s each on 8 vCPUs (AMD EPYC, Intel Xeon).", "r²SCAN+rVV10 points that settle a minimum, and its search for lower states, in the DFT code, 4 runs (65 atoms): 20 to 30 s each on one H100.", "r²SCAN+rVV10 points that settle a saddle, and its search for lower states, in the DFT code, 4 runs (65 atoms): 24 to 38 s each on one H100.", "r²SCAN+rVV10 single point of a clean slab, with the search for lower states, in the DFT code (64 atoms): 14 s on one H100.", "r²SCAN+rVV10 states of a free atom in the DFT code (1 atoms): 222 s on 8 vCPUs (AMD EPYC).", "PBEsol relaxation of a bulk metal in the DFT code (1 atoms): 5 s on 8 vCPUs (AMD EPYC).", "PBEsol relaxation of a clean slab, 2 runs (64 atoms): 13 to 14 s each on one H100.", "PBEsol single point of a clean slab, with the search for lower states, in the DFT code (64 atoms): 12 s on one H100.", "PBEsol states of a free atom in the DFT code (1 atoms): 65 s on 8 vCPUs (AMD EPYC).", "PBEsol points that settle a minimum, and its search for lower states, in the DFT code, 5 runs (65 atoms): 17 to 40 s each on one H100.", "PBEsol points that settle a saddle, and its search for lower states, in the DFT code, 3 runs (65 atoms): 19 to 27 s each on one H100.", "PBEsol single points that steer the search in the DFT code, 4 runs (65 atoms): 11 to 18 s each on one H100.", "RPBE relaxation of a bulk metal in the DFT code (1 atoms): 6 s on 8 vCPUs (AMD EPYC).", "RPBE relaxation of a clean slab, 2 runs (64 atoms): 9 to 14 s each on one H100.", "RPBE single point of a clean slab, with the search for lower states, in the DFT code (64 atoms): 17 s on one H100.", "RPBE states of a free atom in the DFT code (1 atoms): 41 s on 8 vCPUs (AMD EPYC).", "RPBE points that settle a minimum, and its search for lower states, in the DFT code, 4 runs (65 atoms): 17 to 26 s each on one H100.", "RPBE points that settle a saddle, and its search for lower states, in the DFT code, 4 runs (65 atoms): 21 to 45 s each on one H100.", "RPBE single points that steer the search in the DFT code, 4 runs (65 atoms): 9 to 30 s each on one H100."]}